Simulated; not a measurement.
{"formula": "SrP", "space_group": "P-62m", "property": "band gap under pressure", "method": {"name": "r²SCAN+rVV10, from cells of slightly less and more volume with the shape and atoms relaxed, at 0 K", "program": "dft", "known_error": "In our tests of r²SCAN on nine mostly stiff crystals without moments, the gap's dE/d ln V was on average 1.0 eV from the measured one and its dE/dP 7 meV per GPa, though a soft crystal's error per GPa can be many times that."}, "caution": "Some of these results are doubtful; see the notes after them.", "values": {"gap_slope_with_pressure_meV_per_GPa": 11.7, "gap_slope_with_log_volume_eV": -0.58, "least_direct_gap_slope_with_log_volume_eV": null, "hydrostatic_bulk_modulus_GPa": 49.7}, "structure": {"cell": {"a": 8.045, "c": 6.022}, "sites": [["Sr", "3f", 0.305, 0, 0], ["Sr", "3g", 0.6399, 0, 0.5], ["P", "2e", 0, 0, 0.3132], ["P", "4h", "1/3", "2/3", 0.1921]], "relaxed_in": "r²SCAN+rVV10", "starting_structure": "a measured one from the Crystallography Open Database"}, "ground_state": {"method": "r²SCAN+rVV10", "program": "dft", "energy_above_hull_meV_per_atom": 0, "band_gap_eV": 0.73, "magnetic_order": "none"}, "notes_on_the_results": {"notes": ["With 2% less and more volume (steps of 0.02 in ln V), and the shape and atoms relaxed, the pressure changes by +1.04 and −0.95 GPa, which is a bulk modulus of 49.7 GPa. Each 1% of volume changes a by 0.33% and c by 0.34%.", "The r²SCAN+rVV10 gap changes by +11 meV when squeezed and by −12 meV when stretched, so dE/d ln V is −0.58 eV and dE/dP is 11.7 meV per GPa.", "The least direct gap changes by +10 meV when squeezed and by −19 meV when stretched. Those make no single slope. The squeezed side alone gives a dE/d ln V of −0.52 eV and the stretched side −0.93, and neither counts as a result.", "A slope of under 1 eV in the volume is within the method's error, so even its sign is unsure.", "The remaining notes are on the crystal's structure and ground state.", "At its size, the gap in r²SCAN+rVV10 is typically 20 to 40% too narrow, by our tests, and can be under half the real one."]}, "run_times": {"this_property": ["r²SCAN+rVV10 relaxation in a fixed cell, 5 runs (12 atoms, 150 k-points): from 8 s (1 step) to 26 s (4 steps) on 16 vCPUs (AMD EPYC), summing to 86 s.", "r²SCAN+rVV10 single point with band energies, 2 runs (12 atoms, bands at 28 k-points): 6 s (96 k-points) and 13 s (80 k-points) on 16 vCPUs (AMD EPYC).", "r²SCAN+rVV10 single point with band energies (12 atoms, 80 k-points, bands at 28 k-points): 27 s on 4 vCPUs (AMD EPYC).", "Together these used 30 vCPU-minutes."]}}